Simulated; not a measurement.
{"formula": "C20S2F14", "space_group": "C2/m", "property": "relaxed structure and formation energy", "method": {"name": "r²SCAN+rVV10", "program": "dft", "known_error": "On crystals of molecules or chains in our tests, it missed measured formation enthalpies by 0.07 eV per atom and volumes by 3% on average; but in 131 F-rich crystals, r²SCAN+rVV10, mostly without a U, made every volume smaller than the measured one, by 6% on average. Its competing phases and elements may have used any of our builds. Put on one zero, their energies agreed within 0.13 meV per atom in nine of ten, but about one magnetic run in fifty ended in another state."}, "notes": ["A learned potential took the relaxation's first steps, and DFT finished it. No distortion of lower symmetry was looked for, except any that an order of spins or orbitals brings, so the crystal may be unstable against one.", "The hull is built from a list of measured and predicted phases of these elements, in the same method. Most of those were relaxed by a learned potential and then loosely by DFT, which in a few left the potential's cell as it was.", "The cohesive energy is relative to free atoms, and not to free molecules.", "A label such as C1 counts that element's sites, in the structure's order.", "Our list of phases has no other structure of this formula, so none was compared.", "In a crystal of molecules, the gap in r²SCAN+rVV10 was typically 35 to 45% narrower than by G₀W₀ in our tests."], "structure": {"cell": {"a": 7.717, "b": 6.298, "c": 17.525, "beta": 97.94}, "sites": [["C", "4i", 0.0123, 0, 0.1637], ["C", "4i", 0.0128, 0, 0.9195], ["C", "4i", 0.0467, 0, 0.7047], ["C", "4i", 0.106, 0, 0.7828], ["C", "4i", 0.1314, 0, 0.3247], ["C", "4i", 0.1503, 0, 0.0517], ["C", "4i", 0.1625, 0, 0.9738], ["C", "4i", 0.1811, 0, 0.4111], ["C", "4i", 0.1917, 0, 0.1933], ["C", "4i", 0.2494, 0, 0.2719], ["S", "4i", 0.33, 0, 0.1231], ["F", "4i", 0.1656, 0, 0.6564], ["F", "4i", 0.2789, 0, 0.8045], ["F", "4i", 0.3231, 0, 0.9528], ["F", "4i", 0.3535, 0, 0.4323], ["F", "4i", 0.4223, 0, 0.2941], ["F", "8j", 0.1148, 0.172, 0.4418]], "relaxed_in": "r²SCAN+rVV10", "before_relaxation": {"source": "a measured one from the Crystallography Open Database", "space_group": "C2/m", "cell": {"a": 7.712, "b": 6.397, "c": 17.574, "beta": 98.04}, "sites": [["C", "4i", 0.005, 0, 0.163], ["C", "4i", 0.013, 0, 0.9222], ["C", "4i", 0.045, 0, 0.7075], ["C", "4i", 0.113, 0, 0.7862], ["C", "4i", 0.128, 0, 0.3235], ["C", "4i", 0.155, 0, 0.0527], ["C", "4i", 0.163, 0, 0.9751], ["C", "4i", 0.18, 0, 0.4074], ["C", "4i", 0.186, 0, 0.1926], ["C", "4i", 0.251, 0, 0.2701], ["S", "4i", 0.3291, 0, 0.1222], ["F", "4i", 0.1666, 0, 0.6594], ["F", "4i", 0.2776, 0, 0.8069], ["F", "4i", 0.3171, 0, 0.9542], ["F", "4i", 0.3531, 0, 0.4287], ["F", "4i", 0.4212, 0, 0.292], ["F", "8j", 0.1141, 0.164, 0.4381]]}}, "values": {"formation_energy_eV_per_atom": -0.767, "energy_above_hull_meV_per_atom": 222, "cohesive_energy_eV_per_atom": 5.57, "band_gap_eV": 2.09, "gap_is_direct": false, "least_direct_gap_eV": 2.14, "density_g_per_cm3": 2.25, "volume_Å3_per_atom": 11.72, "magnetic_order": "none", "dimensions_of_bonding": 0, "is_polar": false, "nearest_neighbours_Å": {"C–F": 1.33, "C–C": 1.38, "C–S": 1.73}, "neighbours": {"C1, C2 and C5": "3 C at 1.39 to 1.51 Å", "C3, C4, C7 and C10": "1 F at 1.33 to 1.34 Å and 2 C at 1.38 to 1.40 Å", "C6 and C9": "2 C at 1.38 to 1.42 Å (122° apart) and 1 S at 1.73 to 1.74 Å", "C8": "3 F (1 at 1.33 and 2 at 1.34 Å) and 1 C at 1.51 Å", "S": "2 C at 1.73 and 1.74 Å (90° apart)", "F1, F2, F3, F4, F5 and F6": "1 C at 1.33 to 1.34 Å"}, "lowest_mixture_of_other_formulas": [{"formula": "CF4", "space_group": "C2/c", "share_of_atoms": 0.486, "formation_energy_eV_per_atom": -2.036, "structure_is_from": "the Materials Project"}, {"formula": "C", "share_of_atoms": 0.458}, {"formula": "S", "share_of_atoms": 0.056}], "energy_above_that_mixture_meV_per_atom": 222}, "measured": ["Measured at 100 K: a = 7.712 Å, b = 6.397 Å, c = 17.574 Å and β = 98.04° (Wang et al., Organic Letters, 2008; COD 1504619). The relaxed volume is 1.7% smaller. In the measured cell, the relaxed fractional coordinates put every atom within 0.09 Å of its measured place. One C atom's nearest F in the measured crystal lies at 1.27 Å, and in the relaxed one those two lie 1.34 Å apart. One C atom's nearest S in the measured crystal lies at 1.68 Å, and in the relaxed one those two lie 1.73 Å apart. Either the calculation or the measurement may be at fault, since published coordinates are often much less sure than the cell.", "Measured: volume 11.92 Å³/atom (100 K, diffraction)."], "notes_on_the_results": {"notes": ["The strongest bonds, judged by their lengths, form separate C₂₀S₂F₁₄ groups, and the shortest contact between those is F–F at 2.88 Å.", "The formation energy is relative to graphite, orthorhombic S₈ and F₂ molecules.", "The relaxed crystal is itself among the listed phases, and the Materials Project or the COD lists a sample in its space group.", "No moments survive from a start with parallel spins.", "The band gap is indirect, from the zone-boundary point k = (0, 0, 0.5) to the zone-boundary point k = (1, 0, 0). The least direct gap lies at the zone-boundary point k = (1, 0, 0). Here k is in the reciprocal axes of the conventional cell."]}, "run_times": {"relaxation_and_ground_state": ["The learned potential PET-MAD, first guess at the structure, which DFT may not use (36 atoms): 30 s on 4 vCPUs (AMD EPYC).", "r²SCAN+rVV10 single point (36 atoms, 24 k-points, spin-polarised): 9 s on 16 vCPUs (AMD EPYC).", "r²SCAN+rVV10 relaxation, 2 runs (36 atoms): 16 s (100 k-points, 2 steps) and 21 s (24 k-points, 10 steps) on 16 vCPUs (AMD EPYC).", "r²SCAN+rVV10 single point with band energies, 2 runs (36 atoms, 24 k-points): 5 s (bands at 21 k-points) and 12 s (bands at 64 k-points) on 16 vCPUs (AMD EPYC).", "Together these used 19 vCPU-minutes."]}}